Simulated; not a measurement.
{"formula": "Zr2TiGa2", "space_group": "P4/mbm", "property": "a calculation that gave no result", "of": {"calculation": "magnetocrystalline anisotropy", "settings": {"functional": "r2SCAN", "self-consistent": false}}, "method": {"name": "magnetocrystalline anisotropy, for the crystal as relaxed in r²SCAN", "program": "dft"}, "notes": ["The remaining notes are on the crystal's structure and ground state.", "r²SCAN can give a metal moments that are too large, or that the real one lacks, and can choose the wrong order."], "structure": {"cell": {"a": 7.088, "c": 3.784}, "sites": [["Zr", "4g", 0.1769, 0.6769, 0], ["Ti", "2b", 0, 0, 0.5], ["Ga", "4h", 0.3755, 0.8755, 0.5]], "relaxed_in": "r²SCAN", "starting_structure": "a calculated one from the Alexandria database"}, "ground_state": {"method": "r²SCAN", "program": "dft", "energy_above_hull_meV_per_atom": 4, "magnetic_order": "antiferromagnetic"}, "notes_on_the_results": {"notes": ["The anisotropy is not settled, since the spins' response to spin–orbit coupling could not be solved."]}, "run_times": {"this_calculation": ["r²SCAN single point with force-theorem magnetic anisotropy, stopped by an error (20 atoms, 108 k-points, spin-polarised): 56 s on 16 vCPUs (AMD EPYC)."]}}